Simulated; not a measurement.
{"material": "amorphous Ge₃₂S₃₉Te₂₉", "family": "selector and phase-change alloys", "design": {"base": "Ge", "second": "Te", "second_percent": 29, "third": "S", "third_percent": 39, "fourth": null, "fourth_percent": 0}, "nominal_atomic_percent": {"Ge": 32.0, "S": 39.0, "Te": 29.0}, "method": "One cell of this glass, which learned potentials quenched from the melt and DFT then relaxed. One cell's values scatter about the glass's. The melts were cooled under a load, which was chosen to bring six trial glasses near their measured densities. So fast a quench leaves more disorder than a real glass has, and the composition may really crystallise or unmix. VASP then calculated the cells in r²SCAN+rVV10 at one k-point, without spin. A cell counts as relaxed if no force is over 0.15 eV/Å. A learned potential proposes how the ions follow a strain or a field, and directions in which it slides are pinned. That can leave one cell's modulus a fifth too high. The moduli are Voigt's averages, an upper bound. Neighbours are counted within 0.4 Å of the sum of their covalent radii but not across four-membered rings, and their means are over the atoms. The mean bond length averages each kind of bond's median. The formation energy is from the elements' crystals and molecules, whose runs had their own cutoff and k-meshes, with no correction. The electrons' responses are plain r²SCAN's. The spectrum is of independent electrons on a finer mesh, with the empty bands raised by HSE06's shift. Tauc's line is fitted where α is 100,000 to 400,000 per cm. The index is at 1550 nm, from that spectrum alone. The index leaves out the defects' absorption, below the Tauc gap or under 0.25 eV in r²SCAN. A nearly gapless cell's index can be a fifth from the others'.", "check_against_measurements": {"summary": "Against measurements on chalcogenide films and glasses, this method's mean error, and its root-mean-square error in a change, were: density 3% low and 4% (32 cases, and 1 with no value); Young's modulus 14% low and 20% (32 cases); index 7% high and 11% (18 cases); dielectric constant κ 4% high and 24% (8 cases, and 2 with no value); Tauc gap 22% low and 29% (27 cases). Over amorphous materials of all sorts, they were 1% high and 2% for 50 bond lengths, and 1% high and 13% for 53 coordination numbers. Between like materials the Tauc gap did no better than predicting no change. There were too few cases to judge dielectric constant κ. No formation energy or thermal conductivity was compared.", "properties": {"density": {"bar": "met", "least_change_taken_as_resolved": "10%"}, "Young's modulus": {"bar": "missed, with an error in a change of 20%, against a bar of 13% and 44% for predicting no change", "least_change_taken_as_resolved": "22%"}, "refractive index": {"bar": "missed, with an error in a change of 11%, against a bar of 3.5% and 22% for predicting no change", "least_change_taken_as_resolved": "13%"}, "mean bond length": {"bar": "missed, with an error in a change of 2.7% among films, against a bar of 2% and 22% for predicting no change", "least_change_taken_as_resolved": "4%"}, "mean coordination number": {"bar": "missed, with an error in a change of 13% (15% among films), against a bar of 10% and 69% for predicting no change", "least_change_taken_as_resolved": "17%"}}, "failed": {"Tauc gap, between like materials": "an error in a change of 29%, against a bar of 9% and 24% for predicting no change"}}, "atoms_in_the_cell": {"Ge": 32, "S": 39, "Te": 29}, "density_g_per_cm3": 4.154, "youngs_modulus_gpa": 27.268, "mean_coordination": 2.62, "mean_bond_length_angstrom": 2.411, "formation_energy_ev_per_atom": -0.155, "static_dielectric_constant": 13.261, "refractive_index": 2.983, "tauc_gap_ev": 1.036, "bulk_modulus_gpa": 17.771, "shear_modulus_gpa": 10.957, "electronic_dielectric_constant": 8.38, "hse06_gap_between_levels_at_gamma_ev": 1.32, "failures": [], "structure_from_the_learned_potential": {"cubic_cell_side_angstrom": 14.313, "positions_angstrom": {"Ge": [[6.013, 8.213, 2.87], [0.424, 13.664, 10.452], [11.765, 2.723, 5.249], [8.284, 9.152, 6.774], [9.685, 5.434, 10.612], [8.828, 0.184, 11.795], [3.568, 6.992, 0.513], [0.339, 1.524, 0.181], [5.485, 9.938, 9.191], [3.673, 0.067, 4.689], [9.372, 3.432, 2.724], [10.928, 2.956, 13.515], [10.848, 10.883, 5.032], [14.164, 5.105, 6.221], [1.52, 10.433, 9.111], [12.97, 7.296, 8.711], [7.705, 12.351, 5.362], [2.584, 4.088, 13.07], [3.938, 3.005, 5.897], [6.018, 4.753, 3.531], [13.255, 13.883, 4.596], [0.901, 9.376, 1.493], [9.412, 7.245, 3.755], [7.068, 1.782, 0.95], [13.005, 0.759, 7.758], [11.98, 8.667, 1.905], [3.864, 4.112, 2.472], [5.395, 11.695, 2.559], [7.548, 13.089, 8.968], [1.8, 12.163, 3.367], [11.324, 13.321, 10.045], [2.821, 4.752, 7.255]], "S": [[1.009, 10.078, 3.564], [13.521, 3.869, 4.46], [9.825, 3.812, 4.884], [0.187, 0.548, 6.139], [11.935, 13.145, 7.921], [5.539, 12.145, 8.818], [10.18, 10.361, 7.088], [11.661, 2.52, 7.453], [2.53, 5.9, 2.115], [4.562, 9.803, 3.433], [8.068, 8.97, 2.833], [7.138, 0.569, 10.209], [7.239, 8.606, 8.676], [0.811, 3.885, 7.857], [3.437, 6.146, 12.753], [5.551, 6.738, 4.471], [8.895, 1.329, 2.301], [12.893, 11.726, 5.171], [2.657, 12.417, 5.369], [1.657, 12.677, 8.845], [8.754, 7.175, 5.982], [8.251, 13.823, 6.942], [12.32, 6.124, 6.902], [14.256, 10.87, 0.093], [5.752, 7.292, 0.814], [2.825, 9.11, 0.421], [0.23, 13.717, 2.806], [6.093, 13.297, 4.098], [6.741, 10.437, 5.843], [13.939, 7.583, 1.737], [14.069, 1.302, 9.614], [11.343, 8.777, 4.127], [2.664, 3.026, 4.009], [7.73, 4.865, 2.097], [11.479, 0.803, 4.12], [10.625, 1.017, 10.463], [9.455, 12.178, 3.925], [3.702, 1.014, 6.822], [13.04, 12.443, 11.26]], "Te": [[12.151, 11.211, 1.222], [2.878, 2.766, 10.831], [4.048, 2.644, 0.342], [10.676, 7.761, 9.882], [6.371, 13.783, 13.958], [9.982, 10.002, 13.567], [12.126, 0.732, 13.979], [1.962, 0.39, 12.348], [0.555, 6.252, 10.164], [0.114, 4.101, 13.728], [5.256, 9.375, 11.767], [13.566, 9.752, 8.043], [10.417, 7.36, 0.296], [6.14, 3.399, 9.551], [14.262, 8.199, 12.001], [8.372, 2.744, 12.983], [7.972, 5.963, 12.556], [8.037, 8.699, 11.868], [8.414, 4.451, 8.515], [6.472, 3.125, 5.435], [7.342, 11.537, 0.87], [1.968, 10.028, 11.642], [1.866, 6.632, 5.73], [9.305, 11.668, 10.332], [4.151, 5.442, 9.429], [3.367, 12.813, 1.411], [11.34, 4.437, 1.357], [3.428, 9.246, 7.774], [11.903, 4.361, 11.547]]}}, "structure_relaxed_by_dft": {"cubic_cell_side_angstrom": 14.274, "positions_angstrom": {"Ge": [[5.959, 8.174, 2.861], [0.438, 13.613, 10.372], [11.725, 2.726, 5.257], [8.265, 9.13, 6.752], [9.614, 5.409, 10.512], [8.762, 0.158, 11.889], [3.533, 6.934, 0.474], [0.374, 1.481, 0.187], [5.486, 9.924, 9.19], [3.682, 0.056, 4.717], [9.363, 3.398, 2.708], [10.826, 2.922, 13.437], [10.846, 10.869, 4.996], [14.106, 5.102, 6.207], [1.524, 10.414, 9.054], [12.933, 7.269, 8.73], [7.712, 12.342, 5.349], [2.571, 4.036, 12.992], [3.926, 2.99, 5.892], [6.021, 4.713, 3.492], [13.213, 13.852, 4.618], [0.935, 9.368, 1.462], [9.382, 7.201, 3.732], [6.956, 1.681, 1.067], [12.966, 0.804, 7.764], [11.974, 8.665, 1.873], [3.89, 4.057, 2.43], [5.372, 11.65, 2.584], [7.536, 13.056, 8.97], [1.794, 12.137, 3.336], [11.3, 13.298, 10.081], [2.846, 4.793, 7.203]], "S": [[0.965, 10.053, 3.542], [13.456, 3.877, 4.43], [9.794, 3.822, 4.865], [0.193, 0.591, 6.137], [11.867, 13.168, 7.932], [5.538, 12.099, 8.682], [10.153, 10.353, 7.05], [11.655, 2.59, 7.473], [2.49, 5.79, 2.046], [4.512, 9.76, 3.466], [8.02, 8.925, 2.789], [7.071, 0.515, 10.259], [7.179, 8.538, 8.635], [0.842, 3.903, 7.826], [3.379, 6.119, 12.658], [5.537, 6.682, 4.468], [8.905, 1.281, 2.278], [12.889, 11.702, 5.232], [2.611, 12.372, 5.364], [1.583, 12.646, 8.69], [8.761, 7.151, 5.982], [8.226, 13.828, 6.941], [12.261, 6.119, 6.906], [0.006, 10.905, 0.088], [5.723, 7.205, 0.817], [2.879, 9.081, 0.425], [0.202, 13.706, 2.798], [6.097, 13.297, 4.095], [6.742, 10.418, 5.794], [13.923, 7.564, 1.661], [14.031, 1.326, 9.628], [11.34, 8.764, 4.101], [2.677, 2.969, 3.968], [7.751, 4.858, 2.073], [11.376, 0.763, 4.231], [10.566, 1.014, 10.571], [9.445, 12.153, 3.881], [3.674, 1.007, 6.851], [13.042, 12.417, 11.273]], "Te": [[12.169, 11.219, 1.211], [2.904, 2.687, 10.755], [4.147, 2.648, 0.259], [10.66, 7.769, 9.902], [6.265, 13.661, 13.924], [10.057, 10.073, 13.543], [12.051, 0.786, 14.256], [2.069, 0.296, 12.213], [0.553, 6.264, 10.209], [0.096, 4.016, 13.672], [5.269, 9.439, 11.78], [13.52, 9.723, 8.054], [10.382, 7.351, 0.286], [6.109, 3.402, 9.515], [14.252, 8.266, 12.001], [8.22, 2.715, 12.97], [7.934, 5.97, 12.464], [8.057, 8.769, 11.839], [8.372, 4.43, 8.41], [6.449, 3.04, 5.364], [7.298, 11.436, 0.879], [1.997, 10.099, 11.59], [1.822, 6.643, 5.658], [9.312, 11.56, 10.238], [4.184, 5.484, 9.353], [3.383, 12.82, 1.384], [11.306, 4.44, 1.31], [3.434, 9.193, 7.781], [11.817, 4.358, 11.51]]}}, "run_times": ["melt and quench on a learned NEP in LAMMPS, and an anneal on PET-MAD-S 1.6, 6 runs (100 atoms): 2,361 to 2,422 s each on 4 vCPUs (AMD EPYC).", "r²SCAN+rVV10 relaxation in VASP, 6 runs (100 atoms): 671 to 2,235 s each on 16 vCPUs (AMD EPYC, Intel Xeon).", "r²SCAN response to a field in VASP, 3 runs (100 atoms): 1,436 to 2,419 s each on 16 vCPUs (Intel Xeon).", "r²SCAN+rVV10 force constants in VASP, 3 runs (100 atoms): 406 to 792 s each on 16 vCPUs (AMD EPYC, Intel Xeon).", "r²SCAN+rVV10 elastic constants in VASP, 6 runs (100 atoms): 695 to 1,333 s each on 16 vCPUs (AMD EPYC, Intel Xeon).", "HSE06 levels in VASP, 4 runs (100 atoms): 137 to 240 s each on 16 vCPUs (AMD EPYC, Intel Xeon).", "r²SCAN optical spectrum in VASP, 4 runs (100 atoms): 702 to 1,387 s each on 16 vCPUs (AMD EPYC).", "r²SCAN response to a field in VASP, with no result: 113 s on 16 vCPUs (Intel Xeon)."]}